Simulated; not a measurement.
{"formula": "LiMn(AsO4)(CO3)", "space_group": "P2_1", "property": "refractive index and optical absorption", "method": {"name": "r²SCAN+U by independent particles, moved to HSE06's gap, without excitons, local fields, phonons or spin–orbit coupling", "program": "dft", "known_error": "We have no test on magnets, and in our tests on 54 other crystals with direct gaps over 1.2 eV, it missed the refractive index measured below the gap by 3% on average."}, "notes": ["In a magnet one shift for all transitions is crude, and those within an ion's own shell, which colour many such crystals, are missing.", "The onsets share the error of HSE06's gap. In our tests on 44 magnetic insulators of 3d metals, HSE06 missed the measured gap, mostly an edge of absorption, by 0.7 eV on average, and was usually too wide.", "The remaining notes are on the crystal's structure and ground state.", "In our tests on oxides, the gap in r²SCAN with a U missed measured ones by 0.5 eV on average, and was about as often too wide as too narrow.", "r²SCAN+U can choose the wrong magnetic order, or give one to a crystal that really has none."], "caution": "The crystal's structure or ground state is in some doubt; see the notes after the results.", "values": {"refractive_index_at_long_wavelengths": 1.86, "electronic_permittivity": 3.47, "refractive_index_at_589_nm": 1.94, "refractive_index_at_589_nm_by_polarisation": {"nearly perpendicular to the bc plane": 1.85, "along b": 1.88, "at 8° from c": 2.09}, "birefringence_at_long_wavelengths": 0.193, "birefringence_at_589_nm": 0.243, "abbe_number": 13, "onset_of_direct_absorption_at_1_per_μm_eV": 3.4, "onset_above_band_gap_eV": 0.08, "onset_of_direct_absorption_at_10_per_μm_eV": 3.72, "direct_absorption_at_589_nm_per_μm": 0, "efficiency_of_an_ideal_solar_cell_0.5_μm_thick_by_direct_absorption_percent": 1.6}, "structure": {"cell": {"a": 5.192, "b": 6.316, "c": 8.543, "beta": 93.55}, "sites": [["Li", "2a", 0.2282, 0, 0.3093], ["Mn", "2a", 0.2084, 0.6936, 0.8287], ["C", "2a", 0.2807, 0.7102, 0.5588], ["As", "2a", 0.2783, 0.1898, 0.9292], ["O", "2a", 0.0528, 0.6926, 0.617], ["O", "2a", 0.1327, 0.1804, 0.1], ["O", "2a", 0.1885, 0.3954, 0.8137], ["O", "2a", 0.1972, 0.987, 0.8102], ["O", "2a", 0.3204, 0.7488, 0.4228], ["O", "2a", 0.3992, 0.6983, 0.0235], ["O", "2a", 0.4623, 0.6897, 0.6735]], "relaxed_in": "r²SCAN+U (U = 1.7 eV on Mn)", "starting_structure": "a calculated one from the Alexandria database"}, "ground_state": {"method": "r²SCAN+U", "program": "dft", "energy_above_hull_meV_per_atom": 50, "magnetic_order": "antiferromagnetic"}, "notes_on_the_results": {"notes": ["Every transition is moved up by 1.19 eV, which makes the least direct gap 3.35 eV, as in HSE06. The band gap in HSE06 is 3.32 eV, and without phonons nothing is absorbed between the two.", "The transition across r²SCAN+U's least direct gap, at Γ, is forbidden or nearly so: its Kane energy 2|p|²/m is under 0.01 eV. The first transition at that point whose mean Kane energy is 1 eV or more lies 2.66 eV higher.", "Some polarisation reaches 1 per μm at 3.36 eV, and at 3.69 eV all of them do, a spread of 0.33 eV. The first polarisation lies along b and the last at 29° from a, 90° apart. In between, the strongest absorption falls back to 1.4 per μm, at 3.49 eV.", "Up to 10 eV, the mean ε₂, smoothed by 0.1 eV, has peaks of 3.5 at 3.9 eV, 3.7 at 5.7 eV, 2.4 at 6.6 eV and 3.0 at 9.2 eV.", "The remaining notes are on the crystal's structure and ground state.", "In rougher runs, whose k-points may differ, another magnetic order lies only 0.2 meV per Mn above the one that is given, and has a gap in r²SCAN+U that is about 0.3 eV wider."]}, "run_times": {"this_property": ["HSE06 single point with band energies (22 atoms, 30 k-points, bands at 9 k-points, spin-polarised): 96 s on 16 vCPUs (Intel Xeon).", "r²SCAN+U single point with independent-particle optics (22 atoms, 126 k-points, 152 bands, k·p interpolation between the k-points, spin-polarised): 2.9 min on 16 vCPUs (Intel Xeon).", "r²SCAN+U single point with independent-particle optics (22 atoms, 126 k-points, 1 k-point for the optics, 41 empty bands, spin-polarised): 2.6 min on 16 vCPUs (Intel Xeon).", "Together these used 1.9 vCPU-hours."]}}